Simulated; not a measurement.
{"material": "amorphous SiO₂/largely crystalline HfO₂ with an oxide layer of 50% Al and 50% B", "family": "dipole layers between amorphous silica and largely crystalline hafnia", "design": {"dopant": "Al", "codopant": "B", "share": 50}, "added_cations_1e14_per_cm2": {"Al": 3.63, "B": 3.63}, "method": "Learned potentials made this structure. NEP89 quenched the two films, and PET-MAD relaxed them, and then, with every mass set to 25 u, melted the middle of the stack at 5000 K, held it at 3200 K for 4.5 ps, cooled it to 1400 K in 9 ps and then to 100 K, and relaxed it. r²SCAN at 500 eV (PAW, Γ point, dipole correction) then relaxed it for up to 12 steps, towards 0.12 eV/Å. Atoms tagged 0 stayed where the potentials put them, and those tagged 2 moved as one body. The undoped stacks' and crystalline oxides' values were calculated beforehand in the DFT code, with the same PAW files. A threshold shift is the vacuum step of a blank, which is the same stack with a layer of HfO₂, less this stack's.", "check_against_measurements": "This method missed its check: for six elements, differences between mean shifts were 0.32 V off, where 0.25 was allowed and predicting no change gives 0.44. That supports a large change's direction, and not its size. The other quantities are unchecked. Measured with Al alone, in other stacks: +40 mV for each 10¹⁴/cm² (Suarez-Segovia et al., IEEE Electron Device Letters), and +0.12 V for 0.56 nm of its oxide (Zheng et al., IEEE Transactions on Electron Devices, 2022). No measured shift was compared for B.", "limits": "There is no silicon channel, gate metal or fixed charge, and the layer was put at the interface by hand. The potentials have no explicit long-range electrostatics. PET-MAD's energies favour large dipoles more than r²SCAN's do, so it probably exaggerates differences between layers. The slab's free faces can set its gap. The melt's height is fixed by an assumed volume for each oxide, which the added thickness mostly repeats.", "note": "This is one small glass. Its step scatters from glass to glass by 0.6 to 1.2 V, depending on the layer, so only the mean of many is a prediction. A state's shares are as the DFT code divides it among the atoms, and another division would give other shares.", "zero_of_the_shifts": "The blank only adds HfO₂ to HfO₂, which should shift nothing, yet its vacuum step lies 0.26 ± 0.05 V from that of the stack with no layer, for an unknown cause. So the zero of these shifts is unsure by about that much, and those from the blank were mostly more negative than the measured ones.", "threshold_shift_of_all_cells_V": {"mean": 0.003, "standard_error": 0.094, "cells": 128, "mean_from_the_stack_with_no_layer": 0.268}, "r2SCAN": {"vacuum_step_hafnia_less_silica_eV": -1.363, "slab_gap_eV": 4.222, "highest_filled_state_shares": {"O": 0.95, "Si": 0.0, "Hf": 0.04, "Al": 0.0, "B": 0.01}, "lowest_empty_state_shares": {"O": 0.41, "Si": 0.0, "Hf": 0.59, "Al": 0.0, "B": 0.0}, "threshold_shift_V": 0.909, "largest_force_left_eV_per_angstrom": 0.066, "dopants": {"Al": {"effective_coordination_number": 3.81, "oxygen_bond_angstrom": 1.753, "share_of_its_oxygens_on_Si": 0.27, "share_of_its_oxygens_on_Hf": 0.6}, "B": {"effective_coordination_number": 2.96, "oxygen_bond_angstrom": 1.368, "share_of_its_oxygens_on_Si": 0.08, "share_of_its_oxygens_on_Hf": 0.75}}, "Si_O_Si_bridges": 44, "oxygens_on_one_Si": 8, "O_O_bonds": 0}, "structure_from_the_learned_potentials": {"cell_angstrom": [10.5, 10.5, 29.0], "elements": "O O Si Si Si O O O Si O O Si O O Si O Si O Si Si O O O O O Si O Si O O O O Si O Si Si O O Si O O O O Si O O O O O O Si O O Si O O O O O O Si O Si O Si Si O O O Si Si O O O O O O O Hf O O Hf O Hf O Hf Hf O Hf O Hf Hf O O Hf O O O Hf O O O O O O Hf O O Hf O O Hf O O Hf O Hf O Hf O Hf Hf Hf O Hf O Hf O O O Hf O O O O O O O O O Hf O O Hf O Al O Al O O O B O Al B O O Al B O B O O O", "tags": "11100011100110011011101000011110000000100010011110101111001111101011100022111121112122111221121122212221122111211111211112212211121212112211111211111111111111111111", "positions_angstrom": [[4.907, 10.127, 11.104], [9.519, 0.685, 10.712], [0.799, 6.683, 11.11], [5.177, 0.056, 6.985], [10.236, 8.836, 7.37], [8.065, 0.122, 8.684], [0.555, 8.393, 14.278], [2.325, 10.162, 10.357], [6.278, 2.969, 11.42], [1.141, 4.42, 7.764], [4.697, 5.555, 5.804], [3.056, 5.69, 13.132], [5.258, 2.54, 12.616], [2.021, 5.082, 5.399], [1.091, 3.98, 6.198], [0.945, 8.261, 11.384], [4.571, 9.473, 12.512], [6.965, 6.523, 6.947], [9.021, 9.95, 9.815], [4.804, 5.033, 9.551], [1.129, 6.335, 9.559], [5.476, 10.496, 8.548], [8.05, 6.753, 9.331], [4.266, 1.364, 6.585], [8.49, 2.088, 6.955], [3.159, 6.142, 5.93], [2.283, 10.496, 5.614], [5.216, 0.737, 9.964], [1.868, 5.901, 12.024], [1.259, 2.038, 10.529], [5.032, 6.548, 10.152], [9.384, 10.019, 6.575], [2.674, 8.983, 6.128], [4.204, 9.258, 6.705], [2.622, 1.268, 6.598], [8.585, 3.684, 6.611], [8.774, 4.814, 7.792], [2.877, 6.382, 7.517], [2.378, 1.171, 9.738], [6.706, 0.15, 6.378], [2.934, 7.616, 5.246], [1.292, 8.655, 6.959], [0.867, 0.263, 12.453], [8.154, 0.487, 7.106], [1.854, 2.555, 6.019], [8.387, 8.806, 10.806], [3.217, 4.713, 9.438], [4.953, 10.36, 13.776], [5.516, 4.076, 10.578], [9.471, 7.399, 7.178], [2.864, 3.78, 15.327], [7.084, 4.106, 6.02], [7.134, 6.579, 11.768], [0.131, 1.465, 11.603], [6.449, 1.649, 10.458], [5.231, 8.043, 12.504], [10.009, 3.853, 5.765], [5.543, 4.683, 8.168], [2.909, 9.228, 12.818], [9.715, 6.442, 11.369], [8.343, 7.158, 10.858], [4.565, 5.616, 12.513], [1.693, 9.605, 11.722], [2.164, 1.002, 8.158], [5.516, 6.661, 11.719], [2.068, 5.464, 8.58], [10.075, 2.524, 12.62], [3.897, 1.696, 9.905], [3.829, 2.456, 15.4], [8.352, 6.4, 7.81], [6.032, 5.204, 6.694], [10.206, 9.215, 8.951], [9.417, 3.268, 22.11], [1.911, 10.128, 21.491], [9.895, 1.811, 20.101], [0.11, 8.512, 19.732], [7.562, 6.17, 18.651], [1.069, 1.22, 16.195], [3.354, 8.528, 21.939], [7.512, 2.039, 14.19], [7.704, 4.278, 20.098], [9.126, 8.422, 18.252], [9.996, 8.612, 23.754], [5.846, 3.614, 20.783], [1.942, 1.533, 23.416], [3.123, 1.492, 21.753], [6.075, 10.128, 17.376], [5.096, 5.649, 20.803], [5.282, 1.688, 14.313], [4.171, 3.31, 21.905], [8.728, 1.349, 21.905], [0.606, 10.484, 19.825], [2.141, 1.614, 19.877], [6.852, 4.684, 22.65], [6.009, 10.43, 20.798], [1.813, 9.958, 18.266], [9.808, 6.962, 21.868], [7.254, 7.675, 23.681], [5.979, 6.548, 22.729], [9.623, 10.484, 18.37], [9.922, 10.103, 21.614], [1.547, 3.484, 21.616], [2.023, 8.58, 23.569], [6.914, 1.939, 21.27], [4.951, 8.607, 16.446], [0.668, 6.854, 23.329], [1.765, 6.744, 21.631], [8.718, 1.624, 16.268], [6.229, 7.387, 19.753], [10.338, 5.032, 20.091], [1.934, 4.959, 23.639], [3.404, 8.646, 17.939], [7.008, 0.901, 18.716], [8.921, 4.292, 14.663], [8.75, 1.854, 18.245], [2.36, 6.851, 17.93], [8.762, 5.172, 21.87], [6.776, 5.965, 15.845], [0.987, 3.467, 19.583], [5.056, 6.741, 18.125], [1.021, 6.735, 19.532], [3.065, 5.105, 21.93], [0.554, 3.316, 23.31], [2.459, 5.084, 19.883], [8.424, 8.471, 22.276], [9.938, 1.351, 23.598], [3.663, 5.216, 18.154], [10.162, 9.02, 16.4], [7.301, 8.444, 17.291], [7.421, 10.265, 22.273], [3.794, 1.98, 18.532], [9.958, 5.142, 23.65], [4.225, 0.413, 17.458], [5.438, 8.32, 21.492], [7.469, 6.762, 21.308], [3.014, 8.188, 19.983], [3.984, 6.695, 22.991], [4.35, 10.452, 22.177], [8.271, 4.043, 17.813], [7.749, 8.837, 19.993], [8.619, 5.465, 16.109], [2.495, 3.426, 18.133], [2.45, 9.117, 16.011], [0.73, 10.201, 23.203], [0.129, 2.752, 17.768], [1.098, 10.071, 16.621], [10.071, 6.709, 18.011], [8.658, 3.226, 13.324], [6.507, 0.914, 15.857], [3.023, 6.858, 14.218], [7.631, 3.555, 11.981], [7.871, 4.858, 18.848], [3.623, 4.884, 16.244], [6.044, 7.249, 16.678], [0.846, 2.483, 16.566], [4.692, 1.454, 20.22], [9.337, 7.107, 15.319], [2.274, 8.354, 14.46], [7.695, 1.53, 15.438], [2.783, 4.25, 13.794], [10.184, 8.142, 15.279], [5.012, 3.654, 18.85], [1.33, 3.526, 15.826], [5.282, 9.241, 19.124]]}, "structure_after_r2SCAN": {"cell_angstrom": [10.5, 10.5, 29.0], "elements": "O O Si Si Si O O O Si O O Si O O Si O Si O Si Si O O O O O Si O Si O O O O Si O Si Si O O Si O O O O Si O O O O O O Si O O Si O O O O O O Si O Si O Si Si O O O Si Si O O O O O O O Hf O O Hf O Hf O Hf Hf O Hf O Hf Hf O O Hf O O O Hf O O O O O O Hf O O Hf O O Hf O O Hf O Hf O Hf O Hf Hf Hf O Hf O Hf O O O Hf O O O O O O O O O Hf O O Hf O Al O Al O O O B O Al B O O Al B O B O O O", "tags": "11100011100110011011101000011110000000100010011110101111001111101011100022111121112122111221121122212221122111211111211112212211121212112211111211111111111111111111", "positions_angstrom": [[5.015, 10.2, 11.136], [9.552, 0.679, 10.71], [0.873, 6.645, 11.154], [5.177, 0.056, 6.985], [10.236, 8.836, 7.37], [8.065, 0.122, 8.684], [0.77, 8.461, 14.388], [2.428, 10.152, 10.371], [6.367, 2.968, 11.432], [1.141, 4.42, 7.764], [4.697, 5.555, 5.804], [3.121, 5.637, 13.147], [5.417, 2.453, 12.656], [2.021, 5.082, 5.399], [1.091, 3.98, 6.198], [1.156, 8.199, 11.454], [4.707, 9.495, 12.521], [6.965, 6.523, 6.947], [9.03, 9.957, 9.813], [4.815, 5.0, 9.562], [1.154, 6.322, 9.589], [5.476, 10.496, 8.548], [8.097, 6.751, 9.339], [4.266, 1.364, 6.585], [8.49, 2.088, 6.955], [3.159, 6.142, 5.93], [2.283, 10.496, 5.614], [5.277, 0.776, 9.953], [1.894, 5.785, 12.064], [1.317, 2.005, 10.528], [5.058, 6.524, 10.134], [9.384, 10.019, 6.575], [2.674, 8.983, 6.128], [4.204, 9.258, 6.705], [2.622, 1.268, 6.598], [8.585, 3.684, 6.611], [8.774, 4.814, 7.792], [2.877, 6.382, 7.517], [2.437, 1.156, 9.731], [6.706, 0.15, 6.378], [2.934, 7.616, 5.246], [1.292, 8.655, 6.959], [0.918, 0.217, 12.433], [8.154, 0.487, 7.106], [1.854, 2.555, 6.019], [8.403, 8.815, 10.812], [3.225, 4.7, 9.433], [5.204, 10.279, 13.816], [5.557, 4.067, 10.607], [9.471, 7.399, 7.178], [3.119, 3.711, 15.384], [7.084, 4.106, 6.02], [7.18, 6.563, 11.757], [0.193, 1.428, 11.59], [6.523, 1.694, 10.403], [5.268, 8.031, 12.433], [10.009, 3.853, 5.765], [5.543, 4.683, 8.168], [3.047, 9.315, 12.874], [9.773, 6.501, 11.404], [8.389, 7.166, 10.86], [4.62, 5.597, 12.503], [1.82, 9.594, 11.749], [2.164, 1.002, 8.158], [5.56, 6.635, 11.689], [2.068, 5.464, 8.58], [10.168, 2.493, 12.614], [3.945, 1.715, 9.89], [4.08, 2.386, 15.408], [8.352, 6.4, 7.81], [6.032, 5.204, 6.694], [10.206, 9.215, 8.951], [9.801, 3.133, 22.235], [2.295, 9.993, 21.616], [10.268, 1.683, 20.234], [0.489, 8.384, 19.863], [7.938, 6.07, 18.794], [1.402, 1.106, 16.311], [3.738, 8.394, 22.065], [7.714, 2.03, 14.301], [8.081, 4.138, 20.196], [9.48, 8.281, 18.397], [10.38, 8.477, 23.88], [6.224, 3.471, 20.892], [2.326, 1.398, 23.541], [3.507, 1.357, 21.878], [6.425, 10.018, 17.474], [5.488, 5.518, 20.943], [5.54, 1.606, 14.356], [4.555, 3.175, 22.031], [9.112, 1.214, 22.031], [0.969, 10.354, 19.956], [2.517, 1.488, 20.007], [7.236, 4.549, 22.776], [6.392, 10.295, 20.924], [2.166, 9.825, 18.39], [10.192, 6.827, 21.994], [7.638, 7.54, 23.806], [6.363, 6.413, 22.855], [9.978, 10.368, 18.507], [10.306, 9.968, 21.74], [1.93, 3.349, 21.742], [2.407, 8.445, 23.695], [7.296, 1.805, 21.395], [5.3, 8.489, 16.573], [1.052, 6.72, 23.455], [2.149, 6.609, 21.756], [8.967, 1.555, 16.367], [6.571, 7.251, 19.888], [10.718, 4.892, 20.23], [2.318, 4.824, 23.764], [3.76, 8.524, 18.051], [7.367, 0.78, 18.813], [9.17, 4.239, 14.682], [9.105, 1.728, 18.351], [2.722, 6.728, 18.054], [9.146, 5.037, 21.996], [7.108, 5.847, 15.978], [1.359, 3.332, 19.711], [5.418, 6.605, 18.243], [1.385, 6.601, 19.658], [3.449, 4.97, 22.056], [0.938, 3.182, 23.436], [2.838, 4.95, 19.99], [8.808, 8.336, 22.401], [10.322, 1.216, 23.723], [4.007, 5.089, 18.227], [10.51, 8.899, 16.584], [7.66, 8.34, 17.408], [7.805, 10.13, 22.399], [4.154, 1.859, 18.669], [10.342, 5.007, 23.776], [4.571, 0.296, 17.595], [5.822, 8.185, 21.618], [7.85, 6.635, 21.434], [3.418, 8.068, 20.108], [4.368, 6.56, 23.116], [4.734, 10.317, 22.303], [8.649, 3.957, 17.911], [8.109, 8.713, 20.129], [8.951, 5.346, 16.182], [2.85, 3.29, 18.228], [2.777, 9.016, 16.096], [1.114, 10.066, 23.329], [0.482, 2.61, 17.906], [1.446, 9.963, 16.755], [10.448, 6.578, 18.162], [8.786, 3.209, 13.343], [6.756, 0.836, 15.948], [3.103, 6.828, 14.204], [7.715, 3.546, 12.028], [8.251, 4.754, 18.959], [3.91, 4.788, 16.31], [6.408, 7.146, 16.809], [1.179, 2.365, 16.694], [5.075, 1.33, 20.346], [9.679, 7.016, 15.454], [2.493, 8.369, 14.503], [7.927, 1.486, 15.544], [2.928, 4.212, 13.871], [10.479, 8.09, 15.419], [5.362, 3.538, 18.97], [1.613, 3.43, 15.954], [5.667, 9.126, 19.238]]}, "run_times": ["melt and quench of 2 cells with the learned potential PET-MAD, 64 runs (164 atoms): 2,103 to 6,297 s each on 4 vCPUs (AMD EPYC, Intel Xeon).", "r²SCAN relaxation, 128 runs (164 atoms): 118 to 925 s each on 16 vCPUs (AMD EPYC, Intel Xeon).", "HSE06 single point, 4 runs (164 atoms): 369 to 558 s each on 16 vCPUs (AMD EPYC)."]}